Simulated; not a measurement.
{"material": "amorphous Al₀.₇Nb₀.₃O₁.₈ on Ga₂AsSb", "family": "amorphous insulators on silicon, germanium and other cubic channels", "design": {"channel": "Ga2AsSb", "host": "Al", "guest": "Nb", "share": 0.3, "nitrogen": 0}, "what": "one cell of amorphous Al₀.₇Nb₀.₃O₁.₈", "formula": "Al28Nb12O72", "method": "Quenched from the melt with the learned potential PET-MAD, which also gave the vibrations, and relaxed with its cell in r²SCAN (our DFT code). The gap with vibrations is from one snapshot, so its difference from the gap at rest is noisy. A gap is at Γ. It passes over one filled level for every 20 anions, and up to as many empty ones that are spread over fewer than ten atoms. Our DFT code is version 0.2.0, and VASP is version 6.6.1, in our patched build r10. PET-MAD gives forces in two ways, as the gradient of its energy and by a quicker direct prediction, which needn't agree with it. This cell was quenched with the gradient, and the glasses in the method's own check against measurements with the direct forces. The optical permittivity is from r²SCAN in VASP.", "check_against_measurements": {"summary": "This method failed its check, against internal photoemission from one group on 12 channels and photoemission from seven groups on silicon. Between channels, a change in the insulator's conduction edge over the channel's valence edge was 0.68 eV off (root mean square), where 0.5 was allowed and predicting no change gives 0.70. A change of insulator was 0.69 eV off for electrons, against 0.64, and 0.87 for holes, against 0.92. Without silica, both were about twice as far off as predicting no change. Against internal photoemission, the conduction edges of insulators other than silica lay 0.5 eV too low on silicon, on average, and 0.5 eV too high on germanium. Barriers for holes were 0.7 eV too high on average, and Al₂O₃'s and HfO₂'s on silicon 0.9 to 2.3 eV too high. Nine of the alloy channels weren't compared, SiGe among them. The channel's gap, which the barrier for electrons subtracts, is unchecked, as are the density, the permittivity and the bonds.", "properties": {}}, "caveats": ["By our own rule, a cell is partly crystallised if its cations' strongest Bragg peak is over half a perfect crystal's. Glassy ones have 0.15 to 0.4 of it, and some lie between.", "The hybrid's gaps of these glasses can miss those of real films by about 2 eV either way. Silica's is 9.9 eV against a measured 8.9 (Afanas'ev and Stesmans, 2000)."], "quench_ps": 14.1, "partly_crystallised": false, "density_g_cm3": 3.279, "optical_permittivity_zz": 3.046, "gap_ev": {"r2scan": 3.889, "hse06": 5.041, "dielectric_dependent_pbe0": 6.584, "dielectric_dependent_pbe0_with_vibrations": 6.201}, "cations": {"Al": {"anions_around": 4.357, "median_bond_angstrom": 1.79}, "Nb": {"anions_around": 5.25, "median_bond_angstrom": 1.917}}, "largest_force_left_ev_angstrom": 0.024, "structure_from_learned_potential": {"lattice_angstrom": [[11.572, 0.0, 0.0], [0.0, 11.572, 0.0], [0.0, 0.0, 11.572]], "sites_fractional": [["O", 0.5583, 0.3134, 0.6589], ["O", 0.7468, 0.2868, 0.4022], ["O", 0.4664, 0.0786, 0.8784], ["Al", 0.1109, 0.9457, 0.6143], ["O", 0.877, 0.5657, 0.9662], ["Nb", 0.6351, 0.9973, 0.136], ["Al", 0.4907, 0.4075, 0.8726], ["O", 0.7486, 0.976, 0.5398], ["Nb", 0.7811, 0.334, 0.2372], ["O", 0.3342, 0.7363, 0.3878], ["O", 0.2573, 0.3536, 0.617], ["O", 0.2968, 0.5089, 0.3742], ["O", 0.3193, 0.8768, 0.7551], ["O", 0.5185, 0.7339, 0.8119], ["O", 0.0189, 0.3521, 0.9952], ["Nb", 0.8074, 0.6389, 0.6532], ["Al", 0.4473, 0.0594, 0.5915], ["Nb", 0.4914, 0.8877, 0.8413], ["O", 0.1119, 0.9496, 0.7693], ["Nb", 0.2497, 0.2408, 0.279], ["O", 0.1927, 0.3161, 0.1535], ["Al", 0.4048, 0.3358, 0.6803], ["Al", 0.6021, 0.1456, 0.8987], ["Al", 0.5899, 0.715, 0.235], ["O", 0.152, 0.9078, 0.3687], ["O", 0.9775, 0.9146, 0.5723], ["O", 0.8209, 0.8942, 0.3501], ["O", 0.2414, 0.6842, 0.7961], ["Al", 0.4733, 0.7621, 0.4595], ["O", 0.8162, 0.9786, 0.1158], ["O", 0.2347, 0.0805, 0.2839], ["O", 0.0871, 0.6804, 0.375], ["Al", 0.8388, 0.8438, 0.1942], ["O", 0.8168, 0.3564, 0.8126], ["O", 0.8227, 0.4499, 0.1378], ["O", 0.3583, 0.8449, 0.9614], ["Nb", 0.2109, 0.4735, 0.5024], ["O", 0.5688, 0.8679, 0.4274], ["Al", 0.1298, 0.427, 0.0752], ["O", 0.0547, 0.4774, 0.4634], ["O", 0.6548, 0.6061, 0.6636], ["Al", 0.2907, 0.7381, 0.6592], ["O", 0.8704, 0.6487, 0.255], ["O", 0.6776, 0.8312, 0.197], ["O", 0.5238, 0.3592, 0.4421], ["Nb", 0.995, 0.5653, 0.3152], ["Al", 0.91, 0.0951, 0.0908], ["Al", 0.5111, 0.6246, 0.7066], ["Al", 0.3869, 0.8385, 0.1145], ["O", 0.0374, 0.507, 0.7957], ["O", 0.6049, 0.9112, 0.9425], ["O", 0.6586, 0.6047, 0.1514], ["Nb", 0.0912, 0.0933, 0.8632], ["O", 0.3684, 0.164, 0.6743], ["Al", 0.8089, 0.6041, 0.1144], ["Al", 0.6636, 0.0437, 0.6435], ["O", 0.135, 0.9436, 0.9826], ["O", 0.3763, 0.3142, 0.8345], ["O", 0.6506, 0.0583, 0.2831], ["O", 0.0689, 0.7272, 0.913], ["O", 0.2459, 0.849, 0.1608], ["O", 0.4485, 0.4897, 0.224], ["O", 0.8483, 0.2135, 0.1653], ["O", 0.444, 0.714, 0.1788], ["Al", 0.1446, 0.5934, 0.8679], ["Al", 0.3549, 0.1658, 0.8303], ["O", 0.6028, 0.2989, 0.8766], ["O", 0.4808, 0.9526, 0.1412], ["O", 0.8918, 0.4211, 0.3471], ["O", 0.5351, 0.6523, 0.3672], ["O", 0.9549, 0.1149, 0.9446], ["Nb", 0.932, 0.4309, 0.8899], ["O", 0.4044, 0.2518, 0.2655], ["Al", 0.8615, 0.88, 0.4962], ["O", 0.0002, 0.2676, 0.545], ["Nb", 0.8778, 0.3566, 0.5085], ["O", 0.097, 0.1859, 0.7327], ["O", 0.5363, 0.9639, 0.687], ["Nb", 0.2074, 0.8432, 0.8796], ["O", 0.5801, 0.1244, 0.5391], ["O", 0.6189, 0.3619, 0.2003], ["O", 0.1982, 0.8247, 0.5716], ["O", 0.8449, 0.7486, 0.0592], ["Al", 0.1482, 0.224, 0.5843], ["O", 0.1966, 0.2805, 0.427], ["O", 0.1622, 0.0746, 0.543], ["Al", 0.4969, 0.3653, 0.2995], ["O", 0.07, 0.512, 0.1895], ["Al", 0.6204, 0.2746, 0.5174], ["O", 0.2331, 0.1394, 0.9161], ["O", 0.6492, 0.1244, 0.0386], ["O", 0.7594, 0.2868, 0.6046], ["O", 0.0436, 0.0767, 0.1605], ["O", 0.8587, 0.7135, 0.7873], ["Al", 0.5609, 0.492, 0.1205], ["Al", 0.9154, 0.7146, 0.9295], ["Al", 0.6901, 0.2875, 0.746], ["Al", 0.3952, 0.6143, 0.3007], ["O", 0.8666, 0.4967, 0.5963], ["Al", 0.1925, 0.7725, 0.4269], ["O", 0.4344, 0.7108, 0.602], ["O", 0.8223, 0.7356, 0.5326], ["O", 0.6913, 0.1284, 0.7687], ["O", 0.2316, 0.6044, 0.5855], ["O", 0.1964, 0.5174, 0.9815], ["Nb", 0.1186, 0.9384, 0.1992], ["Al", 0.68, 0.9581, 0.3948], ["O", 0.4527, 0.4893, 0.7408], ["O", 0.5179, 0.4955, 0.9833], ["Al", 0.2435, 0.0179, 0.4248], ["O", 0.3733, 0.9912, 0.4847], ["O", 0.9971, 0.8437, 0.1968]]}, "structure_after_r2scan": {"lattice_angstrom": [[11.721, -0.303, 0.158], [-0.303, 11.701, -0.104], [0.158, -0.104, 11.17]], "sites_fractional": [["O", 0.5728, 0.3216, 0.6505], ["O", 0.7276, 0.3028, 0.4008], ["O", 0.4726, 0.0941, 0.8907], ["Al", 0.1245, 0.9399, 0.6124], ["O", 0.8944, 0.5739, 0.9823], ["Nb", 0.6333, 0.0011, 0.1461], ["Al", 0.4786, 0.4103, 0.8622], ["O", 0.7683, 0.9805, 0.5663], ["Nb", 0.7663, 0.3249, 0.2256], ["O", 0.3254, 0.7305, 0.3935], ["O", 0.2582, 0.3206, 0.5793], ["O", 0.283, 0.5078, 0.3714], ["O", 0.3308, 0.9307, 0.782], ["O", 0.5272, 0.7614, 0.8187], ["O", 0.0107, 0.3541, 0.9679], ["Nb", 0.8105, 0.643, 0.6487], ["Al", 0.48, 0.0172, 0.5702], ["Nb", 0.4976, 0.9085, 0.8586], ["O", 0.1167, 0.9501, 0.7737], ["Nb", 0.2107, 0.2154, 0.2426], ["O", 0.1788, 0.3001, 0.1123], ["Al", 0.4184, 0.2914, 0.6231], ["Al", 0.602, 0.17, 0.9204], ["Al", 0.585, 0.7146, 0.2243], ["O", 0.1522, 0.903, 0.3722], ["O", 0.992, 0.9415, 0.5659], ["O", 0.8143, 0.9016, 0.3606], ["O", 0.246, 0.7084, 0.7979], ["Al", 0.4576, 0.7946, 0.4634], ["O", 0.8175, 0.9903, 0.1232], ["O", 0.2576, 0.0589, 0.2671], ["O", 0.0841, 0.6701, 0.3702], ["Al", 0.8317, 0.8578, 0.1974], ["O", 0.8061, 0.392, 0.8018], ["O", 0.7931, 0.4415, 0.1223], ["O", 0.3652, 0.8475, 0.9759], ["Nb", 0.1987, 0.451, 0.4952], ["O", 0.5677, 0.9, 0.4769], ["Al", 0.1262, 0.4209, 0.0529], ["O", 0.0431, 0.4664, 0.4622], ["O", 0.6573, 0.6464, 0.6453], ["Al", 0.2792, 0.7064, 0.6439], ["O", 0.8695, 0.624, 0.2581], ["O", 0.6734, 0.8353, 0.199], ["O", 0.4845, 0.3018, 0.4591], ["Nb", 0.9945, 0.5501, 0.3089], ["Al", 0.9274, 0.0987, 0.1077], ["Al", 0.518, 0.6517, 0.7101], ["Al", 0.3835, 0.8296, 0.1316], ["O", 0.0334, 0.533, 0.7814], ["O", 0.6099, 0.9353, 0.9646], ["O", 0.6495, 0.5992, 0.1459], ["Nb", 0.0965, 0.0999, 0.8511], ["O", 0.4023, 0.1351, 0.6454], ["Al", 0.8018, 0.6011, 0.1176], ["Al", 0.6822, 0.0564, 0.6643], ["O", 0.1534, 0.9524, 0.0072], ["O", 0.3854, 0.3062, 0.7856], ["O", 0.6592, 0.0609, 0.2991], ["O", 0.0705, 0.7415, 0.9196], ["O", 0.2399, 0.8276, 0.1724], ["O", 0.465, 0.4893, 0.2649], ["O", 0.8592, 0.2171, 0.1676], ["O", 0.4392, 0.701, 0.1742], ["Al", 0.1406, 0.6142, 0.8653], ["Al", 0.3709, 0.1563, 0.8052], ["O", 0.5991, 0.3155, 0.8807], ["O", 0.4807, 0.9428, 0.1704], ["O", 0.8905, 0.4021, 0.3298], ["O", 0.5299, 0.6889, 0.3719], ["O", 0.9728, 0.1087, 0.9565], ["Nb", 0.9313, 0.4497, 0.8796], ["O", 0.3607, 0.2644, 0.2513], ["Al", 0.8728, 0.8905, 0.5039], ["O", 0.9909, 0.2601, 0.5347], ["Nb", 0.8763, 0.3533, 0.5016], ["O", 0.0862, 0.1816, 0.7155], ["O", 0.5551, 0.9701, 0.7025], ["Nb", 0.2234, 0.8614, 0.8878], ["O", 0.6079, 0.1104, 0.5342], ["O", 0.5989, 0.3444, 0.2107], ["O", 0.1891, 0.8048, 0.5785], ["O", 0.8389, 0.7517, 0.0698], ["Al", 0.133, 0.2079, 0.5589], ["O", 0.1579, 0.2648, 0.391], ["O", 0.1873, 0.0688, 0.5367], ["Al", 0.4733, 0.3456, 0.3108], ["O", 0.0694, 0.4967, 0.1789], ["Al", 0.6253, 0.262, 0.5143], ["O", 0.242, 0.1424, 0.8909], ["O", 0.6426, 0.142, 0.0653], ["O", 0.7678, 0.2703, 0.6039], ["O", 0.0611, 0.0914, 0.1858], ["O", 0.8566, 0.7064, 0.7956], ["Al", 0.5516, 0.475, 0.1318], ["Al", 0.9196, 0.722, 0.9385], ["Al", 0.6901, 0.3006, 0.7482], ["Al", 0.3963, 0.6156, 0.3125], ["O", 0.8498, 0.4963, 0.5813], ["Al", 0.1848, 0.7687, 0.4199], ["O", 0.426, 0.7219, 0.607], ["O", 0.8597, 0.7424, 0.5356], ["O", 0.6971, 0.1476, 0.7894], ["O", 0.2265, 0.5688, 0.6018], ["O", 0.1891, 0.5235, 0.9649], ["Nb", 0.1271, 0.9358, 0.1925], ["Al", 0.6889, 0.9764, 0.4234], ["O", 0.4769, 0.5204, 0.7599], ["O", 0.4735, 0.4547, 0.0094], ["Al", 0.2607, 0.0062, 0.4138], ["O", 0.3725, 0.9453, 0.4821], ["O", 0.9898, 0.8614, 0.1997]]}, "run_times": ["r²SCAN and HSE06 on the channel's crystal in our DFT code (8 atoms): 91 s on 16 vCPUs (AMD EPYC).", "melt and quench of the insulator on the channel with PET-MAD, 10 runs (257 atoms): 615 to 1,809 s each on 16 vCPUs (AMD EPYC, Intel Xeon).", "r²SCAN relaxation of the stack in our DFT code, 10 runs (257 atoms): 225 to 417 s each on 16 vCPUs (AMD EPYC, Intel Xeon).", "melt, quench and vibrations of the glass with PET-MAD, on its energy's gradient, 6 runs (112 atoms): 5,863 to 6,122 s each on 4 vCPUs (AMD EPYC).", "r²SCAN relaxation of the glass in our DFT code, 6 runs (112 atoms): 132 to 457 s each on 16 vCPUs (AMD EPYC).", "levels of the glass in our DFT code, once with HSE06 and twice with dielectric-dependent PBE0, 6 runs (112 atoms): 163 to 801 s each on 16 vCPUs (AMD EPYC, Intel Xeon)."]}